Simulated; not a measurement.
{"material": "amorphous SiO₂/largely crystalline HfO₂ with an oxide layer of 75% Nb and 25% Ac", "family": "dipole layers between amorphous silica and largely crystalline hafnia", "design": {"dopant": "Ac", "codopant": "Nb", "share": 75}, "added_cations_1e14_per_cm2": {"Ac": 1.81, "Nb": 5.44}, "method": "Learned potentials made this structure. NEP89 quenched the two films, and PET-MAD relaxed them, and then, with every mass set to 25 u, melted the middle of the stack at 5000 K, held it at 3200 K for 4.5 ps, cooled it to 1400 K in 9 ps and then to 100 K, and relaxed it. r²SCAN at 500 eV (PAW, Γ point, dipole correction) then relaxed it for up to 12 steps, towards 0.12 eV/Å. Atoms tagged 0 stayed where the potentials put them, and those tagged 2 moved as one body. The undoped stacks' and crystalline oxides' values were calculated beforehand in the DFT code, with the same PAW files. A threshold shift is the vacuum step of a blank, which is the same stack with a layer of HfO₂, less this stack's.", "check_against_measurements": "This method missed its check: for six elements, differences between mean shifts were 0.32 V off, where 0.25 was allowed and predicting no change gives 0.44. That supports a large change's direction, and not its size. The other quantities are unchecked. No measured shift was compared for Ac. No measured shift was compared for Nb.", "limits": "There is no silicon channel, gate metal or fixed charge, and the layer was put at the interface by hand. The potentials have no explicit long-range electrostatics. PET-MAD's energies favour large dipoles more than r²SCAN's do, so it probably exaggerates differences between layers. The slab's free faces can set its gap. The melt's height is fixed by an assumed volume for each oxide, which the added thickness mostly repeats.", "note": "This is one small glass. Its step scatters from glass to glass by 0.6 to 1.2 V, depending on the layer, so only the mean of many is a prediction. A state's shares are as the DFT code divides it among the atoms, and another division would give other shares.", "zero_of_the_shifts": "The blank only adds HfO₂ to HfO₂, which should shift nothing, yet its vacuum step lies 0.26 ± 0.05 V from that of the stack with no layer, for an unknown cause. So the zero of these shifts is unsure by about that much, and those from the blank were mostly more negative than the measured ones. This layer's mean shift is negative from the blank and positive from the stack with no layer, so the calculation doesn't show which way it moves a threshold.", "threshold_shift_of_all_cells_V": {"mean": -0.181, "standard_error": 0.074, "cells": 128, "mean_from_the_stack_with_no_layer": 0.084}, "r2SCAN": {"vacuum_step_hafnia_less_silica_eV": -2.243, "slab_gap_eV": 2.76, "highest_filled_state_shares": {"O": 0.95, "Si": 0.03, "Hf": 0.0, "Nb": 0.0, "Ac": 0.02}, "lowest_empty_state_shares": {"O": 0.33, "Si": 0.0, "Hf": 0.04, "Nb": 0.63, "Ac": 0.0}, "threshold_shift_V": 0.781, "largest_force_left_eV_per_angstrom": 0.047, "dopants": {"Ac": {"effective_coordination_number": 5.11, "oxygen_bond_angstrom": 2.52, "share_of_its_oxygens_on_Si": 0.36, "share_of_its_oxygens_on_Hf": 0.45}, "Nb": {"effective_coordination_number": 4.63, "oxygen_bond_angstrom": 1.918, "share_of_its_oxygens_on_Si": 0.31, "share_of_its_oxygens_on_Hf": 0.42}}, "Si_O_Si_bridges": 41, "oxygens_on_one_Si": 14, "O_O_bonds": 0}, "structure_from_the_learned_potentials": {"cell_angstrom": [10.5, 10.5, 30.0], "elements": "O Si O O O O O O O O O O O Si Si Si O O Si Si O O O O Si Si O Si Si O Si O Si O O O O Si O Si Si O O O Si O O O O O Si O O O O O O O Si O Si O Si O O Si Si Si Si O O O Hf O O Hf Hf O O O O O O O O O O O O Hf O O O Hf O Hf O O O O O O Hf O Hf O O Hf Hf Hf O O Hf O O O Hf Hf O O O O Hf O Hf Hf O Hf O Hf O Hf O O Hf Hf O O O Hf O O O Hf O O Nb Nb Nb O Nb O O O O O O O O Ac O Nb O Nb O Ac O O O O", "tags": "01100111000100001100110111110001100100111000001010010110000111100011001111121122222111212221111211212221112211212222112211212122112221122211121211111111111111111111111111", "positions_angstrom": [[9.02, 7.674, 6.166], [4.416, 4.269, 17.197], [3.476, 7.784, 10.853], [6.569, 7.898, 8.776], [5.704, 0.952, 7.818], [10.186, 9.445, 15.692], [7.957, 6.873, 12.683], [2.418, 1.754, 9.871], [7.184, 9.766, 6.228], [5.627, 4.313, 5.6], [6.888, 3.154, 7.484], [1.766, 4.299, 11.064], [9.786, 10.264, 6.126], [10.114, 6.482, 6.504], [3.222, 9.884, 6.446], [6.782, 3.162, 5.856], [1.831, 9.513, 14.144], [8.93, 6.36, 18.921], [4.653, 4.762, 6.866], [9.652, 3.538, 6.14], [6.03, 6.274, 10.69], [10.242, 0.641, 13.834], [3.261, 10.345, 7.998], [5.61, 2.483, 9.898], [6.683, 5.946, 12.162], [2.183, 7.827, 9.906], [1.809, 9.466, 9.876], [9.479, 6.892, 13.249], [9.175, 4.836, 8.762], [6.327, 1.685, 5.366], [5.993, 0.391, 6.294], [7.156, 10.043, 10.291], [10.179, 1.465, 12.433], [0.166, 2.249, 5.999], [3.303, 5.57, 6.441], [10.404, 5.779, 12.536], [5.41, 5.811, 7.831], [2.508, 6.942, 6.858], [4.566, 0.372, 11.482], [7.565, 3.056, 12.803], [7.724, 8.81, 9.39], [2.224, 7.022, 8.45], [3.272, 8.268, 6.366], [9.987, 6.098, 8.096], [8.67, 9.215, 6.656], [1.891, 0.118, 5.825], [8.575, 8.075, 10.576], [4.352, 3.371, 7.702], [7.285, 4.461, 12.098], [10.084, 5.055, 5.694], [0.534, 0.724, 6.528], [9.903, 4.653, 10.192], [1.067, 7.062, 6.146], [1.16, 2.004, 12.109], [5.609, 6.125, 13.369], [8.748, 9.251, 8.278], [8.274, 3.358, 5.284], [9.363, 3.619, 7.724], [5.638, 2.512, 8.291], [3.795, 2.828, 11.775], [5.086, 1.872, 11.349], [3.466, 7.06, 14.522], [0.558, 5.414, 11.061], [4.597, 10.316, 5.726], [0.81, 0.624, 8.158], [6.348, 6.304, 9.031], [2.283, 2.748, 11.188], [0.233, 9.618, 14.17], [2.168, 0.381, 9.048], [7.698, 5.417, 9.026], [6.869, 9.515, 12.98], [1.023, 6.892, 10.605], [9.044, 10.094, 17.244], [0.243, 8.885, 21.072], [7.114, 3.601, 20.852], [1.995, 0.759, 24.283], [2.05, 10.262, 20.563], [1.946, 6.379, 19.075], [3.744, 7.158, 24.714], [3.744, 9.965, 24.655], [7.243, 9.967, 24.663], [7.246, 1.908, 24.713], [3.745, 4.715, 24.66], [0.213, 3.646, 21.114], [5.504, 6.826, 19.156], [3.75, 3.638, 21.008], [8.984, 4.762, 22.707], [9.895, 8.545, 13.121], [8.993, 7.483, 22.899], [8.994, 0.761, 24.285], [5.493, 10.01, 22.702], [7.294, 0.963, 20.94], [8.678, 0.995, 18.936], [5.54, 10.41, 20.584], [1.822, 8.94, 19.02], [1.995, 6.01, 24.287], [7.271, 6.127, 20.795], [7.308, 8.88, 21.028], [8.983, 10.011, 22.701], [5.374, 4.214, 15.843], [7.242, 4.718, 24.668], [5.493, 4.762, 22.706], [5.496, 0.76, 24.287], [9.512, 6.684, 14.838], [5.41, 5.206, 20.574], [7.299, 0.101, 16.563], [3.744, 1.906, 24.713], [0.245, 3.346, 23.187], [0.281, 2.198, 19.043], [1.909, 4.959, 20.619], [1.992, 4.757, 22.705], [7.1, 2.932, 17.538], [3.746, 8.596, 23.184], [1.995, 2.231, 22.896], [5.495, 7.483, 22.902], [1.992, 10.006, 22.7], [3.577, 7.563, 19.219], [9.023, 4.955, 20.59], [0.242, 9.965, 24.653], [0.245, 7.158, 24.713], [0.091, 0.996, 17.39], [0.256, 0.913, 20.593], [0.245, 8.595, 23.183], [2.203, 1.045, 18.887], [7.244, 3.351, 23.19], [9.024, 10.276, 20.675], [7.246, 7.159, 24.716], [3.745, 3.347, 23.187], [3.76, 0.905, 20.815], [7.306, 7.682, 19.354], [0.246, 1.906, 24.712], [8.993, 6.012, 24.29], [5.497, 2.233, 22.901], [3.815, 8.888, 20.817], [0.269, 7.553, 19.361], [5.496, 6.011, 24.291], [8.995, 2.235, 22.899], [0.243, 4.716, 24.658], [0.102, 7.406, 17.294], [3.648, 2.458, 19.313], [5.568, 1.579, 19.214], [1.994, 7.48, 22.898], [5.002, 4.228, 18.775], [7.244, 8.6, 23.187], [7.096, 5.93, 16.052], [9.09, 2.651, 12.467], [7.406, 4.048, 16.075], [5.68, 9.545, 16.803], [4.931, 6.414, 15.24], [3.686, 6.162, 20.843], [8.211, 9.512, 11.823], [9.552, 0.346, 11.448], [5.662, 8.176, 15.469], [0.166, 6.147, 20.83], [3.95, 5.819, 16.918], [4.529, 0.23, 16.098], [6.123, 9.452, 18.837], [4.001, 8.688, 17.576], [6.387, 2.059, 12.348], [4.131, 8.964, 12.693], [9.083, 3.458, 19.19], [9.05, 6.6, 16.675], [9.198, 9.041, 19.07], [7.357, 2.334, 19.385], [3.557, 2.923, 17.274], [2.217, 10.158, 16.704], [9.131, 4.652, 16.665], [7.596, 3.188, 14.434], [1.808, 3.56, 19.153], [7.877, 8.078, 17.233]]}, "structure_after_r2SCAN": {"cell_angstrom": [10.5, 10.5, 30.0], "elements": "O Si O O O O O O O O O O O Si Si Si O O Si Si O O O O Si Si O Si Si O Si O Si O O O O Si O Si Si O O O Si O O O O O Si O O O O O O O Si O Si O Si O O Si Si Si Si O O O Hf O O Hf Hf O O O O O O O O O O O O Hf O O O Hf O Hf O O O O O O Hf O Hf O O Hf Hf Hf O O Hf O O O Hf Hf O O O O Hf O Hf Hf O Hf O Hf O Hf O O Hf Hf O O O Hf O O O Hf O O Nb Nb Nb O Nb O O O O O O O O Ac O Nb O Nb O Ac O O O O", "tags": "01100111000100001100110111110001100100111000001010010110000111100011001111121122222111212221111211212221112211212222112211212122112221122211121211111111111111111111111111", "positions_angstrom": [[9.02, 7.674, 6.166], [4.398, 3.838, 17.01], [3.486, 7.751, 10.843], [6.569, 7.898, 8.776], [5.704, 0.952, 7.818], [10.223, 9.178, 15.597], [7.91, 6.701, 12.575], [2.423, 1.754, 9.86], [7.184, 9.766, 6.228], [5.627, 4.313, 5.6], [6.888, 3.154, 7.484], [1.778, 4.23, 11.081], [9.786, 10.264, 6.126], [10.114, 6.482, 6.504], [3.222, 9.884, 6.446], [6.782, 3.162, 5.856], [1.835, 9.322, 14.045], [8.928, 6.015, 18.784], [4.653, 4.762, 6.866], [9.652, 3.538, 6.14], [5.978, 6.195, 10.663], [10.231, 0.437, 13.768], [3.261, 10.345, 7.998], [5.601, 2.479, 9.894], [6.702, 5.709, 12.046], [2.192, 7.814, 9.91], [1.818, 9.452, 9.864], [9.416, 6.724, 13.161], [9.175, 4.836, 8.762], [6.327, 1.685, 5.366], [5.993, 0.391, 6.294], [7.182, 9.997, 10.327], [10.239, 1.288, 12.368], [0.166, 2.249, 5.999], [3.303, 5.57, 6.441], [10.414, 5.657, 12.508], [5.41, 5.811, 7.831], [2.508, 6.942, 6.858], [4.548, 0.311, 11.382], [7.616, 2.928, 12.634], [7.736, 8.788, 9.388], [2.224, 7.022, 8.45], [3.272, 8.268, 6.366], [9.987, 6.098, 8.096], [8.67, 9.215, 6.656], [1.891, 0.118, 5.825], [8.57, 8.002, 10.547], [4.352, 3.371, 7.702], [7.402, 4.283, 11.805], [10.084, 5.055, 5.694], [0.534, 0.724, 6.528], [9.934, 4.614, 10.162], [1.067, 7.062, 6.146], [1.211, 1.893, 12.136], [5.704, 5.63, 13.322], [8.748, 9.251, 8.278], [8.274, 3.358, 5.284], [9.363, 3.619, 7.724], [5.638, 2.512, 8.291], [3.811, 2.762, 11.802], [5.079, 1.805, 11.31], [3.47, 6.698, 14.336], [0.591, 5.357, 11.034], [4.597, 10.316, 5.726], [0.81, 0.624, 8.158], [6.348, 6.304, 9.031], [2.302, 2.691, 11.208], [0.238, 9.41, 14.076], [2.168, 0.381, 9.048], [7.698, 5.417, 9.026], [6.94, 9.43, 13.009], [1.042, 6.844, 10.605], [9.028, 9.778, 17.103], [0.255, 8.518, 20.913], [7.096, 3.24, 20.698], [1.997, 0.394, 24.112], [2.041, 9.902, 20.4], [1.952, 6.037, 18.91], [3.746, 6.793, 24.543], [3.746, 9.6, 24.484], [7.245, 9.602, 24.492], [7.248, 1.543, 24.542], [3.747, 4.35, 24.489], [0.223, 3.276, 20.935], [5.493, 6.457, 18.982], [3.763, 3.29, 20.855], [8.987, 4.397, 22.536], [9.874, 8.352, 13.063], [8.996, 7.118, 22.728], [8.996, 0.396, 24.114], [5.495, 9.645, 22.53], [7.283, 0.599, 20.795], [8.654, 0.63, 18.8], [5.538, 10.036, 20.407], [1.83, 8.601, 18.848], [1.997, 5.645, 24.116], [7.26, 5.766, 20.628], [7.313, 8.508, 20.861], [8.986, 9.646, 22.53], [5.369, 3.784, 15.678], [7.245, 4.352, 24.497], [5.496, 4.396, 22.535], [5.498, 0.395, 24.116], [9.338, 6.449, 14.739], [5.405, 4.853, 20.394], [7.29, -0.248, 16.4], [3.747, 1.541, 24.542], [0.248, 2.981, 23.016], [0.287, 1.88, 18.924], [1.918, 4.622, 20.444], [1.994, 4.392, 22.534], [7.116, 2.502, 17.39], [3.749, 8.23, 23.013], [1.998, 1.866, 22.724], [5.497, 7.118, 22.73], [1.994, 9.641, 22.529], [3.578, 7.228, 19.025], [9.012, 4.612, 20.42], [0.245, 9.6, 24.482], [0.248, 6.793, 24.542], [0.066, 0.722, 17.268], [0.242, 0.548, 20.442], [0.247, 8.23, 23.012], [2.186, 0.714, 18.777], [7.247, 2.986, 23.019], [9.019, 9.913, 20.51], [7.248, 6.794, 24.544], [3.748, 2.982, 23.016], [3.76, 0.544, 20.675], [7.283, 7.334, 19.17], [0.249, 1.541, 24.541], [8.996, 5.647, 24.119], [5.499, 1.868, 22.73], [3.816, 8.527, 20.647], [0.278, 7.203, 19.191], [5.498, 5.646, 24.12], [8.997, 1.87, 22.728], [0.246, 4.351, 24.487], [0.104, 7.046, 17.146], [3.661, 2.094, 19.185], [5.555, 1.188, 19.054], [1.997, 7.115, 22.726], [4.991, 3.84, 18.6], [7.246, 8.235, 23.016], [7.024, 5.539, 16.251], [9.12, 2.439, 12.347], [7.407, 3.719, 15.997], [5.708, 9.136, 16.553], [4.883, 6.004, 15.066], [3.684, 5.815, 20.668], [8.252, 9.428, 11.815], [9.684, 0.16, 11.359], [5.73, 7.724, 15.291], [0.169, 5.783, 20.662], [3.888, 5.372, 16.732], [4.585, -0.261, 15.682], [6.127, 9.09, 18.67], [4.029, 8.378, 17.402], [6.39, 1.948, 12.298], [4.204, 8.919, 12.698], [9.061, 3.103, 19.052], [9.034, 6.248, 16.572], [9.228, 8.698, 18.91], [7.341, 1.962, 19.236], [3.57, 2.462, 17.12], [2.242, 9.968, 16.547], [9.166, 4.309, 16.516], [7.655, 3.165, 14.245], [1.834, 3.228, 18.989], [7.875, 7.77, 17.096]]}, "run_times": ["melt and quench of 2 cells with the learned potential PET-MAD, 64 runs (170 atoms): 3,037 to 6,193 s each on 4 vCPUs (AMD EPYC, Intel Xeon).", "r²SCAN relaxation, 128 runs (170 atoms): 350 to 2,711 s each on 16 vCPUs (AMD EPYC, Intel Xeon).", "HSE06 single point, 4 runs (170 atoms): 1,071 to 3,193 s each on 16 vCPUs (AMD EPYC, Intel Xeon)."]}